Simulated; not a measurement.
{"formula": "Ba2IrO4", "space_group": "I4/mmm", "property": "magnetocrystalline anisotropy and orbital moments", "method": {"name": "r²SCAN with spin–orbit coupling, by second variation with a local stand-in for r²SCAN's exchange–correlation kernel in the spins' response", "program": "dft", "known_error": "On 20 ferromagnetic metals in our tests, given their measured structures and orders, it had the measured easy direction for 15 and the anisotropy constant within a factor of two for 10, but another order can reverse its sign."}, "notes": ["These values belong to the calculated collinear order, which may well not be the real one, and another order would have others.", "The finest k-mesh has 3,888 points, with 70 empty bands and a smearing of 0.1 eV.", "An element's sites are numbered as they come in the structure.", "The remaining notes are on the crystal's structure and ground state.", "Without a U, r²SCAN can turn an insulating oxide or halide with moments into a metal.", "The magnetic orders were compared without spin–orbit coupling, which is strong on Ir, and can change which is lowest.", "r²SCAN can give a metal moments that are too large, or that the real one lacks, and can choose the wrong order."], "caution": "The crystal's structure or ground state is in some doubt; see the notes after the results.", "structure": {"cell": {"a": 4.013, "c": 13.364}, "sites": [["Ba", "4e", 0, 0, 0.3547], ["Ir", "2a", 0, 0, 0], ["O", "4c", 0, 0.5, 0], ["O", "4e", 0, 0, 0.1544]], "relaxed_in": "r²SCAN", "starting_structure": "a calculated one from the Materials Project"}, "values": {"anisotropy_constant_MJ_per_m3": null}, "measured": ["The measured direction of the moments is along [110], at 50 K, by resonant magnetic x-ray scattering, on a single crystal (Boseggia et al., arXiv:1212.5912, 2012).", "A measured direction is that of the real order, which may not be the calculated one, and can change with temperature."], "ground_state": {"method": "r²SCAN", "program": "dft", "energy_above_hull_meV_per_atom": 14, "magnetic_order": "ferromagnetic", "kind_of_order_is_decided_in_this_method": false}, "notes_on_the_results": {"notes": ["None of the figures below is given as a value, since it is an oxide or a halide that comes out as a metal, which is often false and then spoils the anisotropy.", "Spin–orbit coupling is added to the collinear state by second variation. In r²SCAN the spin moments within atomic spheres are Ir 0.41, O1 0.12 μB. The net spin moment gives μ₀M = 0.10 T.", "The easy axis comes out as c. Spins at right angles to it, along a, cost 0.34 meV per magnetic atom more, so K = 0.51 MJ/m³, to within about 0.71 from the k-points and their smearing.", "Orbital moments within atomic spheres, in second variation, with the spins along c and then along a, and positive where parallel to the atom's spin: Ir 0.110 and 0.081; O1 0.007 and 0.017; O2 0.006 and 0.004 μB.", "The remaining notes are on the crystal's structure and ground state.", "The magnetic order is undecided, since the lowest states are too close to rank with confidence.", "Spin–orbit coupling takes the ground state's largest spin moment from 0.41 to 0.21 μB."]}, "run_times": {"this_property": ["r²SCAN single point with force-theorem magnetic anisotropy (7 atoms, 486 k-points, spin-polarised): 27 s on 4 vCPUs (AMD EPYC).", "r²SCAN single point with force-theorem magnetic anisotropy (7 atoms, 486 k-points, 3,888-point k-mesh for the non-self-consistent bands, spin-polarised): 37 s on 16 vCPUs (AMD EPYC).", "pymatgen, Ewald sums of magnetic dipoles: 1 s on 4 vCPUs (AMD EPYC).", "Together these used 12 vCPU-minutes."]}}